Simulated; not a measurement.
{"formula": "AlP", "crystal": "AlP", "space_group": "F-43m", "property": "how much a point defect lowers the lattice thermal conductivity", "of": {"defect": "a vacancy on P's site", "site": "4c (0.25, 0.25, 0.25)", "charge": 3, "unpaired_electrons": 0, "masses_amu": {"P": 31.0}, "1e20_per_cm3_as_percent_of_the_atoms": 0.2}, "series": ["Defects on P's site in AlP, at a charge of +3, as scatterers of heat", "A vacancy on P's site in AlP, at each charge, as a scatterer of heat", "A vacancy on P's site in different crystals, at a charge of +3, as a scatterer of heat"], "method": {"programs": "VASP 6.6.1 for the forces, phono3py 4.13 for three-phonon scattering and the Boltzmann equation, FourPhonon 1.3 for four-phonon scattering, and our own scripts for the sum over the three lowest branches, isotope scattering (by Tamura's formula), relaxations, force constants and T-matrix", "steps": ["The defect was relaxed in r²SCAN from only 3 starting structures, which ended within 0.01 eV of each other, and the lowest was kept, so a lower structure may have been missed. Its charge and spin were chosen to give a closed shell, and we haven't checked that this charge is the stable one at any Fermi level.", "It was relaxed in r²SCAN in supercells of 64 and 216 sites, and from r²SCAN's structure in HSE06 and in PBEsol in 64, each at that method's own lattice constants, in a uniform background charge. Since one k-point can distort a defect in the small supercell, r²SCAN relaxed it there with 4 symmetric ones, and the force that one alone then leaves was taken out of the other two methods' relaxations. Its distances and stretching constants are given for the large supercell in r²SCAN, and for the small one in the other two.", "In each of those, force constants were calculated for the first neighbours of the vacant site, and for any far-moved or spin-bearing atoms and their neighbours, by moves of ±0.02 Å, with symmetry used for equivalent atoms. HSE06 and PBEsol take the change from the small supercell to the large one from r²SCAN. Further out, to about 11 Å, the change in the force constants comes from the defect's strain and the pure crystal's third-order constants.", "Each phonon's rate of scattering is the T-matrix's, which holds to all orders for one defect in an endless crystal (after Mingo and others, 2010). It's averaged over the defect's orientations, multiplied by the concentration, and added to the phonon's other rates. A rate that is given for a frequency is a weighted mean over the phonons within about 12% of it, each scaled to it as the fourth power (or within about 20% and as the square, for the pure crystal's). So near a sharp resonance it can be far from the rate at that very frequency. Mass and bonds interfere, so their separate parts don't add up to the whole. A resonance here is a frequency at which one scattering channel's phase shift rises through an odd multiple of π/2, where that channel scatters as strongly as it can. It may be sharp or very broad, and is counted only if the shift goes on by at least 0.1π before it falls back. The shifts are found with the crystal's spectrum smoothed over about 0.2% of its highest frequency, so a resonance that needs a sharper feature of that spectrum, such as a flat band's edge, isn't counted. In 200 tests on coarser grids of frequencies and wavevectors, 96% gave the same result within 3%. In the others the lowest resonance moved by up to 60%, or was found on only one grid.", "The pure crystal was relaxed in each method, at 0 K and with no thermal expansion. HSE06's was relaxed in r²SCAN with the hybrid's change in the forces and stress added, as found in a supercell of 64 atoms.", "Its harmonic force constants come from moving each atom by ±0.02 Å, in r²SCAN in a supercell of 216 atoms. HSE06's and PBEsol's are those, plus the method's own difference from r²SCAN in 64 atoms. Each supercell has one k-point, away from Γ, and a cutoff of 420 eV. The dipoles' long-range part has VASP's Born charges in PBEsol, and the electronic permittivity in r²SCAN from our DFT code. It's multiplied by 1.00 in HSE06 and 0.90 in PBEsol, as fitted to their distant force constants.", "Its third- and fourth-order constants were fitted to the forces in small, randomly shaken supercells, in r²SCAN and in PBEsol. HSE06 has no fit of its own. It takes r²SCAN's, with the third order multiplied by 1.00, the ratio of the two methods' cubic forces in one shaken supercell.", "The conductivity is the lattice's alone, with three-phonon, four-phonon and natural isotope scattering, and is a mean over directions unless one is named. Relaxation times were summed over a mesh of 29,791 wavevectors, except in the three lowest branches, which our own script summed over 6,000 distinct ones that crowd towards Γ. There the three- and four-phonon rates are interpolated, with the three-phonon ones near Γ calculated on meshes two and four times as fine. For longer waves than were calculated, both are taken to fall as the square of the frequency. What the full solution of the Boltzmann equation adds to the relaxation times' result was taken from a mesh of 9,261 wavevectors, and the tunnelling between branches was added."], "known_error": "This method missed our pass mark against measurements at 300 K. For 11 impurities that give few free carriers, r²SCAN's added thermal resistivity is typically off by a factor of 1.6, either way, where the mark was 1.5. The worst three are off by 2.5 to 3, and the conductivity itself typically by 22%. Of 21 pairs of their samples that differ clearly, 15 are in the right order. A twelfth impurity gave no result. It's much worse for dopants that give free carriers. For five in Si, 3C-SiC and GaN, the measured added resistivity is typically four times r²SCAN's, and can be far more, probably because the carriers' own scattering is left out. So these values aren't those of a crystal with that many free carriers. The change in the force constants is cut off beyond the nearest atoms, in every method alike. Against r²SCAN's own forces for a frozen sound wave, on ten dopants, that put the bonds' part of the scattering off by about 10% in the middle of the acoustic band, and by a typical factor of 1.5 (2.7 at worst) at the lowest frequencies tested, either way. Against published calculations of 12 defects, r²SCAN's added resistivity is within 40% for nine. For three shallow dopants it's about two to four times smaller than theirs, which we haven't explained."}, "results": {"r²SCAN": {"mean_conductivity_at_300_K_without_free_carriers_W_per_m_K": {"pure": 107, "1e17 per cm³": 107, "1e18 per cm³": 104, "1e19 per cm³": 83.0, "1e20 per cm³": 37.7, "1e21 per cm³": 12.6}, "defects_per_cm3_that_lower_it_by": {"a tenth": 3.5e+18, "half": 4.3e+19}, "with_1e20_defects_per_cm3": {"fall_at_300_K_percent": 65, "added_thermal_resistivity_at_300_K_m_K_per_kW": 17, "other_conductivities_W_per_m_K": {"at 200 K": {"pure": 195, "with_defects": 51.4}, "at 400 K": {"pure": 73.8, "with_defects": 30.9}, "at 600 K": {"pure": 44.3, "with_defects": 23.1}, "with boundaries that limit free paths to 20 nm, at 300 K": {"pure": 14.5, "with_defects": 8.97}, "with boundaries that limit free paths to 100 nm, at 300 K": {"pure": 37.5, "with_defects": 15.6}, "with boundaries that limit free paths to 1000 nm, at 300 K": {"pure": 76.3, "with_defects": 24.1}}, "below_which_half_of_the_heat_is_carried_by_relaxation_times_at_300_K": {"frequency_THz": {"pure": 3.4}, "free_path_nm": {"pure": 190}}, "mean_scattering_rates_of_phonons_at_300_K_per_ns": {"1 THz": {"by_the_defects": 0.8, "in_the_pure_crystal": 2.7}, "1.5 THz": {"by_the_defects": 4.6, "in_the_pure_crystal": 5.5}, "2 THz": {"by_the_defects": 17, "in_the_pure_crystal": 6.9}, "3 THz": {"by_the_defects": 130, "in_the_pure_crystal": 25}, "4 THz": {"by_the_defects": 190, "in_the_pure_crystal": 40}, "6 THz": {"by_the_defects": 140, "in_the_pure_crystal": 56}}}, "lowest_resonance": {"frequency_THz": 4.3}, "the_neighbours_of_the_empty_site": [{"to": "4 Al", "distance_Å": 2.95}], "P's_neighbours_in_the_pure_crystal": [{"to": "4 Al", "distance_Å": 2.37, "stretching_constant_eV_per_Å2": 6.3}]}, "HSE06": {"mean_conductivity_at_300_K_without_free_carriers_W_per_m_K": {"pure": 107, "1e17 per cm³": 107, "1e18 per cm³": 103, "1e19 per cm³": 82.5, "1e20 per cm³": 37.7, "1e21 per cm³": 12.7}, "defects_per_cm3_that_lower_it_by": {"a tenth": 3.5e+18, "half": 4.3e+19}, "with_1e20_defects_per_cm3": {"fall_at_300_K_percent": 65, "added_thermal_resistivity_at_300_K_m_K_per_kW": 17, "other_conductivities_W_per_m_K": {"at 200 K": {"pure": 194, "with_defects": 51.4}, "at 400 K": {"pure": 73.2, "with_defects": 30.8}, "at 600 K": {"pure": 44.3, "with_defects": 23.1}, "with boundaries that limit free paths to 20 nm, at 300 K": {"pure": 14.3, "with_defects": 8.83}, "with boundaries that limit free paths to 100 nm, at 300 K": {"pure": 36.7, "with_defects": 15.3}, "with boundaries that limit free paths to 1000 nm, at 300 K": {"pure": 75.0, "with_defects": 23.7}}, "below_which_half_of_the_heat_is_carried_by_relaxation_times_at_300_K": {"frequency_THz": {"pure": 3.2}, "free_path_nm": {"pure": 220}}, "mean_scattering_rates_of_phonons_at_300_K_per_ns": {"1 THz": {"by_the_defects": 0.82, "in_the_pure_crystal": 2.7}, "1.5 THz": {"by_the_defects": 4.7, "in_the_pure_crystal": 5.5}, "2 THz": {"by_the_defects": 17, "in_the_pure_crystal": 6.8}, "3 THz": {"by_the_defects": 140, "in_the_pure_crystal": 24}, "4 THz": {"by_the_defects": 190, "in_the_pure_crystal": 42}, "6 THz": {"by_the_defects": 150, "in_the_pure_crystal": 55}}}, "lowest_resonance": {"frequency_THz": 4.3}, "the_neighbours_of_the_empty_site": [{"to": "4 Al", "distance_Å": 2.94}], "P's_neighbours_in_the_pure_crystal": [{"to": "4 Al", "distance_Å": 2.37, "stretching_constant_eV_per_Å2": 6.5}]}, "PBEsol": {"mean_conductivity_at_300_K_without_free_carriers_W_per_m_K": {"pure": 84.3, "1e17 per cm³": 84.0, "1e18 per cm³": 81.7, "1e19 per cm³": 66.4, "1e20 per cm³": 32.9, "1e21 per cm³": 11.5}, "defects_per_cm3_that_lower_it_by": {"a tenth": 3.7e+18, "half": 5.3e+19}, "with_1e20_defects_per_cm3": {"fall_at_300_K_percent": 61, "added_thermal_resistivity_at_300_K_m_K_per_kW": 19, "other_conductivities_W_per_m_K": {"at 200 K": {"pure": 153, "with_defects": 45.4}, "at 400 K": {"pure": 57.6, "with_defects": 26.5}, "at 600 K": {"pure": 34.6, "with_defects": 19.4}, "with boundaries that limit free paths to 20 nm, at 300 K": {"pure": 12.0, "with_defects": 7.72}, "with boundaries that limit free paths to 100 nm, at 300 K": {"pure": 28.6, "with_defects": 13.2}, "with boundaries that limit free paths to 1000 nm, at 300 K": {"pure": 57.2, "with_defects": 20.5}}, "below_which_half_of_the_heat_is_carried_by_relaxation_times_at_300_K": {"frequency_THz": {"pure": 2.6}, "free_path_nm": {"pure": 310}}, "mean_scattering_rates_of_phonons_at_300_K_per_ns": {"1 THz": {"by_the_defects": 1.1, "in_the_pure_crystal": 3.0}, "1.5 THz": {"by_the_defects": 6.5, "in_the_pure_crystal": 6.0}, "2 THz": {"by_the_defects": 26, "in_the_pure_crystal": 7.8}, "3 THz": {"by_the_defects": 200, "in_the_pure_crystal": 37}, "4 THz": {"by_the_defects": 170, "in_the_pure_crystal": 71}, "6 THz": {"by_the_defects": 140, "in_the_pure_crystal": 87}}}, "lowest_resonance": {"frequency_THz": 3.7}, "the_neighbours_of_the_empty_site": [{"to": "4 Al", "distance_Å": 2.94}], "P's_neighbours_in_the_pure_crystal": [{"to": "4 Al", "distance_Å": 2.37, "stretching_constant_eV_per_Å2": 6.3}]}}, "agreement": "At 300 K, 1e20 of these defects per cm³ lower the mean conductivity by 65% in r²SCAN, 65% in HSE06 and 61% in PBEsol. So the methods agree closely on the added resistivity, whose largest value is 1.08 times the smallest. The lowest resonance is at 4.3 THz in r²SCAN, 4.3 THz in HSE06 and 3.7 THz in PBEsol.", "structure": {"host": {"cell_in_Å": {"r²SCAN": {"a": 5.473}, "HSE06": {"a": 5.47}, "PBEsol": {"a": 5.471}}, "sites_in_r²SCAN": [["Al", "4a", 0.0, 0.0, 0.0], ["P", "4c", 0.25, 0.25, 0.25]], "starting_structure": "a measured one from the Crystallography Open Database"}, "nearby_atoms_in_r²SCAN_in_Å_from_the_empty_site_with_x_along_a_and_y_in_the_plane_of_a_and_b": [["Al", -1.71, -1.71, -1.71], ["Al", 1.71, 1.71, -1.71], ["Al", 1.71, -1.71, 1.71], ["Al", -1.71, 1.7, 1.71], ["P", 2.76, 2.76, 0.04], ["P", -2.76, 0.04, -2.76], ["P", -0.04, 2.76, -2.76], ["P", 2.76, 0.04, 2.76], ["P", 2.76, -2.76, -0.04], ["P", 0.04, -2.76, -2.76], ["P", 2.76, -0.04, -2.76], ["P", -2.76, 2.76, -0.04], ["P", -2.76, -0.04, 2.76], ["P", 0.04, 2.76, 2.76], ["P", -2.76, -2.76, 0.04], ["P", -0.04, -2.76, 2.76]]}, "notes": {"on all the methods": ["These values are for this defect alone, spread at random, with no clusters or precipitates. The higher concentrations may be far more than the crystal can dissolve.", "A charged defect comes with free carriers or with other defects that balance its charge, and their own scattering is left out, as is any heat that carriers conduct. For a shallow dopant, the free carriers can scatter more than the dopant does.", "The charge's pull on the ions is included only within the supercell. In 16 tests in r²SCAN, carrying it on to 11 Å by Coulomb's law typically raised the added resistivity by about 10% (from −4 to +21%), so it's probably a little low here, unless other charges screen that pull. The rates at the lowest frequencies typically rose by half, and at most nearly threefold, while some others fell. In 56 more tests it moved the lowest resonance by over 10% in about a tenth, and at most by a factor of two.", "Spin–orbit coupling is left out.", "In r²SCAN, the added resistivity at 1e20 per cm³ changes by 0.16% without the finest mesh of wavevectors, by relaxation times.", "The pure crystal's own force constants and scattering rates were calculated once beforehand, in 86 core-hours, which the runs below leave out.", "VASP prints its BRMIX warning once in a charged cell's first, rough run, since that starts from neutral atoms' density. That one is harmless."]}, "run_times": ["r²SCAN relaxation in VASP, 4 runs (63 to 215 atoms): 624 to 842 s each on 32 vCPUs (AMD EPYC).", "r²SCAN relaxation in VASP (63 atoms): 52 s on 16 vCPUs (Intel Xeon).", "r²SCAN force constants in VASP (63 atoms): 316 s on 16 vCPUs (Intel Xeon).", "the change in the force constants, and the supercell's stability, 4 runs: 1 to 2 s each on 4 vCPUs (AMD EPYC, Intel Xeon).", "r²SCAN force constants in VASP, 2 runs (215 atoms): 876 to 1,433 s each on 32 vCPUs (AMD EPYC).", "the T-matrix, and the Boltzmann equation in phono3py, 3 runs: 267 to 305 s each on 16 vCPUs (AMD EPYC, Intel Xeon).", "the scattering's phase shifts, for any resonances, 3 runs: 78 to 95 s each on 16 vCPUs (AMD EPYC).", "HSE06 relaxation in VASP (63 atoms): 349 s on 16 vCPUs (AMD EPYC).", "HSE06 force constants in VASP (63 atoms): 1,170 s on 16 vCPUs (AMD EPYC).", "PBEsol relaxation in VASP (63 atoms): 79 s on 16 vCPUs (AMD EPYC).", "PBEsol force constants in VASP (63 atoms): 178 s on 16 vCPUs (AMD EPYC)."]}